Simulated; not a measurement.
{"formula": "HfZrMoPd", "space_group": "P4mm", "property": "relaxed structure and formation energy", "method": {"name": "r²SCAN", "program": "dft", "known_error": "On alloys and other crystals with few anions or none in our tests, it missed measured formation enthalpies by 0.05 eV per atom and volumes by 1.5% on average. Its competing phases and elements may have used any of our builds. Put on one zero, their energies agreed within 0.13 meV per atom in nine of ten, but about one magnetic run in fifty ended in another state."}, "notes": ["A learned potential took the relaxation's first steps, and DFT finished it. No distortion of lower symmetry was looked for, except any that an order of spins or orbitals brings, so the crystal may be unstable against one.", "The values with spin–orbit coupling rest on a further run, with no atom moved. All the others leave it out.", "The hull is built from a list of measured and predicted phases of these elements, in the same method. Most of those were relaxed by a learned potential and then loosely by DFT, which in a few left the potential's cell as it was.", "In our tests the cohesive energies of 22 transition metals missed by 0.4 eV per atom on average, and a compound carries its elements' errors in proportion.", "The states at the Fermi level are averaged over about 0.1 eV.", "Our list of phases has no other structure of this formula, so none was compared."], "structure": {"cell": {"a": 3.337, "c": 6.57}, "sites": [["Hf", "1a", 0, 0, 0], ["Zr", "1a", 0, 0, 0.4816], ["Mo", "1b", 0.5, 0.5, 0.2397], ["Pd", "1b", 0.5, 0.5, 0.7453]], "relaxed_in": "r²SCAN", "before_relaxation": {"source": "a calculated one from the Alexandria database", "space_group": "P4mm", "cell": {"a": 3.345, "c": 6.633}, "sites": [["Hf", "1a", 0, 0, 0], ["Zr", "1a", 0, 0, 0.4792], ["Mo", "1b", 0.5, 0.5, 0.2377], ["Pd", "1b", 0.5, 0.5, 0.7455]]}}, "values": {"formation_energy_eV_per_atom": -0.43, "energy_above_hull_meV_per_atom": 1, "cohesive_energy_eV_per_atom": 5.88, "band_gap_eV": 0.0, "states_at_fermi_level_per_eV_per_atom": 0.63, "unenhanced_sommerfeld_coefficient_mJ_per_K2_per_mol_of_atoms": 1.48, "density_g_per_cm3": 10.71, "volume_Å3_per_atom": 18.29, "magnetic_order": "none", "formation_energy_with_spin_orbit_eV_per_atom": -0.43, "band_gap_with_spin_orbit_eV": 0.0, "states_at_fermi_level_with_spin_orbit_per_eV_per_atom": 0.63, "dimensions_of_bonding": 3, "is_polar": true, "nearest_neighbours_Å": {"Hf–Mo": 2.84, "Zr–Mo": 2.84, "Hf–Pd": 2.89}, "neighbours": {"Hf": "4 Mo at 2.84 Å, 4 Pd at 2.89 Å, 2 Zr at 3.16 and 3.41 Å and 4 Hf at 3.34 Å", "Zr": "4 Mo at 2.84 Å, 4 Pd at 2.93 Å, 2 Hf at 3.16 and 3.41 Å and 4 Zr at 3.34 Å", "Mo": "4 Hf at 2.84 Å, 4 Zr at 2.84 Å, 2 Pd at 3.25 and 3.32 Å and 4 Mo at 3.34 Å", "Pd": "4 Hf at 2.89 Å, 4 Zr at 2.93 Å, 2 Mo at 3.25 and 3.32 Å and 4 Pd at 3.34 Å"}, "lowest_mixture_of_other_formulas": [{"formula": "Hf2MoPd", "space_group": "P4/mmm", "share_of_atoms": 0.5, "formation_energy_eV_per_atom": -0.454, "structure_is_from": "OQMD"}, {"formula": "Zr2MoPd", "space_group": "P4/mmm", "share_of_atoms": 0.5, "formation_energy_eV_per_atom": -0.408, "structure_is_from": "OQMD"}], "energy_above_that_mixture_meV_per_atom": 1}, "notes_on_the_results": {"notes": ["The formation energy is relative to hcp Hf, ω-Zr (lower in r²SCAN than its usual form), bcc Mo and fcc Pd (ferromagnetic in r²SCAN, unlike the real metal; the moments lower that metal by about 10 meV per Pd atom).", "No lower state came from starting with parallel or opposed spins. The first, coarse run had moments, which died in the relaxation."]}, "run_times": {"relaxation_and_ground_state": ["The learned potential PET-MAD, first guess at the structure, which DFT may not use (4 atoms): 11 s on 4 vCPUs (AMD EPYC).", "r²SCAN single point, 11 runs: from 7 s (4 atoms, 432 k-points, light settings) to 27 s (8 atoms, 256 k-points, spin-polarised, light settings) on 4 vCPUs (AMD EPYC), summing to 2.6 min.", "r²SCAN relaxation, 2 runs (4 atoms, 486 k-points, spin-polarised, 5 steps): 24 to 29 s each on 4 vCPUs (AMD EPYC).", "r²SCAN relaxation (4 atoms, 2,744 k-points, 6 steps): 18 s on 16 vCPUs (AMD EPYC).", "r²SCAN single point with band energies (4 atoms, 576 k-points, bands at 269 k-points): 23 s on 4 vCPUs (AMD EPYC).", "r²SCAN single point with density of states (4 atoms, 1,728 k-points): 27 s on 4 vCPUs (AMD EPYC).", "r²SCAN+SOC single point with density of states (4 atoms, 1,728 k-points): 20 s on 16 vCPUs (AMD EPYC).", "Together these used 28 vCPU-minutes."]}}